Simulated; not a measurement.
{"material": "A free film of cubic P-43m (the rhombohedral R3m phase before any strain) ZrO2 with (111) faces, 2 layers of cations thick, at its crystal's own lattice, bare", "series": ["A free film of ZrO2 with faces that come from the fluorite cube's {111}, 2 layers of cations thick, at its crystal's own lattice, bare. What changes is the phase and its face.", "A free film of cubic P-43m (the rhombohedral R3m phase before any strain) ZrO2 with (111) faces, at its crystal's own lattice, bare. What changes is the thickness.", "A free film of a compound in the phase cubic P-43m (the rhombohedral R3m phase before any strain) with (111) faces, 2 layers of cations thick, at its crystal's own lattice, bare. What changes is the compound."], "method": "Plane-wave PAW DFT in VASP 6.6.1, with static nuclei and a 600 eV cutoff, on a neutral periodic film of Zr8O16 with 14 Å of vacuum and a dipole correction. It was cut from the crystal's r²SCAN+rVV10 structure (indexed on a cell of 5.104, 5.104 and 5.104 Å at 90.0°, 90.0° and 90.0°), with a face of 7.218 × 7.218 Å at 60.0°. Energies are on a 1×2 k-mesh that is shifted off Γ. Levels are on a 2×2 one with Γ, which can miss a band's edge, and so are HSE06's energies, as differences from r²SCAN+rVV10's. One-shot HSE06 is HSE06's energy and levels on r²SCAN+rVV10's orbitals, without self-consistency. There is no vibrational energy, substrate or electrode. The learned potential PET-MAD, with an electrostatic term of ours, relaxed 480 arrangements of a face on 1 cut between the layers of cations, with the inside held, and then 16 whole films. With its steps, r²SCAN+rVV10 relaxed 4 structures, and this is the lowest. The others ended +0.00, +0.00 and +0.01 eV from it. No larger cell was searched, and no other phase unless the film fell into it. Every atom was free, with no symmetry. The other functionals' values are single points on that structure and on its crystal's. By our own marks, a film keeps its phase if at most a twentieth of its middle layers' bonds break, as few are new, and as vectors they lie within 0.11 Å of the crystal's on average. A bond that moves by over 1.2 Å counts as broken.", "known_errors": ["r²SCAN+rVV10's bare surface energies, as means over Wulff shapes, against 17 measured on oxides, nearly all by calorimetry on powders: 28% off on average (our mark is 25%), and 7 are too large in size; the changes between them are 79% off (mark 50%), and 37 of 49 go the right way. This missed our marks. The measurements disagree too: monoclinic ZrO2 has 3.45 J/m² by its heat of solution (Radha et al., 2009), and 1.93 by that of adsorbing water (Drazin and Castro, 2015).", "r²SCAN+rVV10's shifts of the outer atoms, against 18 from diffraction on TiO2, Al2O3, MgO and ZnO: 64% off on average (our mark is 40%), and 12 are too large in size; 16 of 18 have the right sign. This missed our marks.", "The crystals' ionisation energies in HSE06, one-shot or self-consistent, against 9 from photoemission on oxides and GaN: 7% off on average (our mark is 10%), and 3 are too large in size; the changes between them are 71% off (mark 50%), and 24 of 27 go the right way. This missed our marks.", "A search with twice the effort, from another seed, found a lower form, by over 0.02 J/m², in 0 of 40 bare films that keep their phase. The largest gain was 0.00 J/m², or 0% of their mean surface energy.", "The records give the forms so found, but a film with no such start may have missed as much.", "In PBEsol, Quantum ESPRESSO's energies for each area differ from VASP's by 1.1% on average, in 82 of our bare films.", "On average over the 319 of our bare ZrO2 films that had both, one-shot HSE06 differs from self-consistent HSE06 by 0.2% in the energy for each area, +0.05 eV (+0.6%) in the ionisation energy and +0.12 eV (+2.4%) in the gap."], "doubts": ["Some of these results are doubtful; see the notes after them."], "thickness_at_the_crystal's_density_nm": 0.59, "r²SCAN+rVV10_phase": "Of the 32 bonds that its middle has as cut, it has broken 0, and it has made 0 new. As vectors they lie 0.18 Å from the crystal's. The coordination there is 6.5. So it has left its phase, as it was cut.", "energies": {"about": "The film's energy over that of its crystal, for the area of its two faces, so it's their mean.", "excess_energy_J_per_m2": {"r²SCAN+rVV10": 1.33, "r²SCAN": 1.113, "PBEsol": 1.084, "LDA": 1.316, "one-shot HSE06": 1.039, "HSE06": 1.038, "spread_as_percent_of_the_main_value": 22}, "the_compound's_usual_phase": "monoclinic (P2₁/c)", "the_film's_energy_over_that_phase's_crystal_meV_per_cation": {"r²SCAN+rVV10": 1024.5, "r²SCAN": 895.6, "PBEsol": 863.4, "LDA": 991.2, "one-shot HSE06": 857.7, "HSE06": 854.8}, "its_own_crystal's_part_of_that_meV_per_cation": {"r²SCAN+rVV10": 88.4, "r²SCAN": 112.2, "PBEsol": 100.1, "LDA": 65.1, "one-shot HSE06": 126.6, "HSE06": 124.0}}, "r²SCAN+rVV10_stress": {"about": "The film's stress beyond its crystal's, as the mean of its two faces. It's positive where a face would shrink, and x is along the cell's first axis.", "excess_stress_N_per_m": {"xx": 5.0, "yy": 5.25, "xy": -0.24}}, "levels_eV": {"the_top's_vacuum_over_the_bottom's": {"r²SCAN+rVV10": 0.0, "r²SCAN": 0.0, "PBEsol": 0.0, "LDA": 0.0, "HSE06": 0.0}, "about_the_edges": "Against the vacuum beside each face. The film's own edges are its last filled and first empty levels, wherever in the film they lie.", "the_film's_own_edges": {"r²SCAN+rVV10": {"top": {"ionisation_energy": 7.16, "electron_affinity": 2.79}, "bottom": {"ionisation_energy": 7.16, "electron_affinity": 2.79}, "gap": 4.37}, "one-shot HSE06": {"top": {"ionisation_energy": 7.9, "electron_affinity": 2.29}, "bottom": {"ionisation_energy": 7.89, "electron_affinity": 2.29}, "gap": 5.6}, "HSE06": {"top": {"ionisation_energy": 7.84, "electron_affinity": 2.35}, "bottom": {"ionisation_energy": 7.84, "electron_affinity": 2.35}, "gap": 5.49}}}, "r²SCAN+rVV10_structure": {"about": "Coordinations are Hoppe's effective ones, with their weighted bond lengths. An anion's charge is Bader's, with its hydrogens'. A face's anions are those down to 1.2 Å under its outer layer of cations.", "space_group_within_0.05_A": "P2_1/m", "its_cut_leaves_two_like_faces": false, "the_crystal": {"coordination": 7.2, "bond_A": 2.178, "bader_charge_e": 2.7, "anions": ["8 O on 4 cations at 2.22 Å, -1.35 e"]}, "layers_of_cations_from_the_top": {"coordination": [6.5, 6.5], "bond_A": [2.177, 2.177], "bader_charge_e": [2.68, 2.68]}, "spacings_between_them_A": [2.852], "their_changes_from_the_crystal's_percent": [-3.2], "each_face's_anions_and_any_foreign_ones_inside": {"top": ["4 O on 3 cations at 2.23 Å, -1.35 e", "4 O on 4 cations at 2.19 Å, -1.33 e"], "bottom": ["4 O on 3 cations at 2.23 Å, -1.35 e", "4 O on 4 cations at 2.19 Å, -1.33 e"]}, "cell_A": [[7.218, 0.0, 0.0], [3.609, 6.251, 0.0], [0.0, 0.0, 18.5]], "fractional_positions": {"O": "0.6575 0.6581 0.6225; 0.1587 0.1565 0.6224; 0.1740 0.6735 0.6157; 0.6742 0.1731 0.6156; 0.3231 0.3225 0.5406; 0.8233 0.8220 0.5404; 0.8416 0.3416 0.5324; 0.3421 0.8404 0.5322; 0.9914 0.9918 0.4678; 0.4920 0.4906 0.4675; 0.5103 0.0100 0.4596; 0.0107 0.5095 0.4594; 0.6595 0.6590 0.3844; 0.1596 0.1586 0.3843; 0.1748 0.6757 0.3776; 0.6758 0.1743 0.3775", "Zr": "0.0027 0.0020 0.5799; 0.5028 0.5021 0.5798; 0.4969 0.9957 0.5744; 0.9972 0.4965 0.5741; 0.3366 0.3354 0.4258; 0.8368 0.8361 0.4256; 0.8307 0.3300 0.4202; 0.3309 0.8301 0.4200"}}, "notes_on_the_results": {"doubts": ["This film has left the phase that it was cut from, so its values are those of what it became, and its energy for each area isn't that phase's surface energy. "]}, "run_times": ["a crystal's r²SCAN+rVV10 relaxation in VASP, with steps from PET-MAD, 2 runs (12 atoms): 330 to 446 s each on 8 vCPUs (Intel Xeon).", "a search of the faces with the learned potential PET-MAD, 2 runs (24 atoms): 186 to 341 s each on 16 vCPUs (AMD EPYC).", "a film's r²SCAN+rVV10 relaxation in VASP, with steps from PET-MAD, 5 runs (24 atoms): 346 to 1,844 s each on 8 vCPUs (AMD EPYC, Intel Xeon).", "a film's single points in VASP, in r²SCAN+rVV10, r²SCAN, PBEsol and the LDA, with Bader's charges by critic2 (24 atoms): 457 s on 8 vCPUs (Intel Xeon).", "a film's one-shot HSE06 single point in VASP, after one in r²SCAN+rVV10 (24 atoms): 214 s on 16 vCPUs (AMD EPYC).", "a film's HSE06 single point in VASP, after one in r²SCAN+rVV10 (24 atoms): 1,723 s on 16 vCPUs (AMD EPYC).", "a crystal's single points in VASP, in r²SCAN+rVV10, r²SCAN, PBEsol and the LDA, with Bader's charges by critic2 (12 atoms): 207 s on 8 vCPUs (AMD EPYC).", "a crystal's one-shot HSE06 single point in VASP, after one in r²SCAN+rVV10, 3 runs (12 atoms): 183 to 274 s each on 8 vCPUs (AMD EPYC).", "a crystal's HSE06 single point in VASP, after one in r²SCAN+rVV10, 3 runs (12 atoms): 1,017 to 1,148 s each on 32 vCPUs (AMD EPYC, Intel Xeon).", "a crystal's single points in VASP, in r²SCAN+rVV10, r²SCAN, PBEsol and the LDA, with Bader's charges by critic2, 2 runs (12 atoms): 179 to 196 s each on 16 vCPUs (AMD EPYC).", "a crystal's r²SCAN+rVV10 relaxation in VASP, with steps from PET-MAD, 10 runs (12 to 24 atoms): 274 to 1,537 s each on 16 vCPUs (AMD EPYC, Intel Xeon)."]}